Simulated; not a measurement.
{"formula": "Mg5Ga4Al4", "space_group": "I4/m", "property": "Bader charges", "method": {"name": "r²SCAN, with Bader's analysis of the density", "program": "our DFT code", "known_error": "In our tests on over 100 crystals, our DFT code's and VASP's mean charges of an element differed by 0.01 e in the median, and by about 0.3 e at most, in perchlorates, where our DFT code's match a calculation with all the electrons."}, "notes": ["Sites are numbered by element in the order of the structure's list, and are given only where an element's atoms differ by 0.05 e or more.", "A Bader charge is not an oxidation state: in a salt it's usually smaller, and in an alloy it also counts how the atoms share the space.", "Our own script averages the atoms' charges, and gives any maximum of the density on a bond between two like atoms of a non-metal or metalloid to those atoms.", "Electrons between the atoms, as in an electride, count as an atom's unless the density has a maximum there."], "values": {"mean_charges_e": {"Mg": 1.5, "Ga": -2.43, "Al": 0.56}, "charges_of_unlike_sites_e": {"Mg1": 1.41, "Mg2": 1.52}, "mean_basin_volumes_Å3": {"Mg": 7.7, "Ga": 36.2, "Al": 15.0}}, "structure": {"cell": {"a": 11.032, "c": 3.995}, "sites": [["Mg", "2a", 0, 0, 0], ["Mg", "8h", 0.2963, 0.3707, 0], ["Ga", "8h", 0.062, 0.2452, 0], ["Al", "8h", 0.1014, 0.5825, 0]], "relaxed_in": "r²SCAN", "starting_structure": "a calculated one from the Alexandria database"}, "ground_state": {"method": "r²SCAN", "program": "our DFT code", "energy_above_hull_meV_per_atom": 28, "magnetic_order": "none"}, "run_times": {"this_property": ["Our DFT code, r²SCAN single point with Bader charges (13 atoms, 375 k-points): 11 s on 16 vCPUs (AMD EPYC)."]}}